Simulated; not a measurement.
{"formula": "Mg2MnNbN4", "space_group": "P2/m", "property": "band gap", "method": {"name": "HSE06, without phonons or spin–orbit coupling", "program": "dft", "known_error": "In our tests HSE06 left no gap in two magnets that are measured to have one of about 1 eV or more."}, "notes": ["The calculation keeps the crystal's symmetry, so it could miss a gap that needs orbitals or charges to order, or atoms to pair.", "The remaining notes are on the crystal's structure and ground state.", "r²SCAN can give a metal moments that are too large, or that the real one lacks, and can choose the wrong order."], "caution": "The crystal's structure or ground state is in some doubt; see the notes after the results.", "structure": {"cell": {"a": 5.2, "b": 3.087, "c": 5.283, "beta": 107.89}, "sites": [["Mg", "1a", 0, 0, 0], ["Mg", "1e", 0.5, 0.5, 0], ["Mn", "1f", 0, 0.5, 0.5], ["Nb", "1g", 0.5, 0, 0.5], ["N", "2m", 0.2506, 0, 0.7383], ["N", "2n", 0.2495, 0.5, 0.2703]], "relaxed_in": "r²SCAN", "starting_structure": "a calculated one from the Alexandria database"}, "values": {"band_gap_eV": 0.0}, "ground_state": {"method": "r²SCAN", "program": "dft", "energy_above_hull_meV_per_atom": 69, "band_gap_eV": 0.0, "magnetic_order": "ferromagnetic", "kind_of_order_is_decided_in_this_method": false}, "notes_on_the_results": {"notes": ["Neither spin has a gap at the Fermi level in HSE06.", "The remaining notes are on the crystal's structure and ground state.", "The magnetic order is undecided, since the lowest states are too close to rank with confidence.", "Without a U, r²SCAN may turn an insulating nitride with moments into a metal: in our tests HSE06 opened a gap of over 0.3 eV in 12 of 40 such metals."]}, "run_times": {"this_property": ["HSE06 single point with band energies, 2 runs (8 atoms, 180 k-points, bands at 13 k-points, spin-polarised): 26 to 29 s each on 16 vCPUs (AMD EPYC).", "PBEsol+U single point, 6 runs (8 atoms, 45 k-points, spin-polarised): 6 to 9 s each on 4 vCPUs (AMD EPYC), summing to 41 s.", "PBEsol+U search for the lowest filling of the orbitals (8 atoms, 45 k-points, spin-polarised, light settings): 24 s on 4 vCPUs (AMD EPYC).", "Together these used 19 vCPU-minutes."]}}